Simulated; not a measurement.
{"formula": "SrCa2WO6", "space_group": "R3", "property": "lattice thermal conductivity", "of": {"temperature_K": 600}, "method": {"name": "the phonons' Boltzmann equation with three-phonon, four-phonon and isotope scattering, and wave-like tunnelling between branches, on forces from r²SCAN", "program": "The DFT code, phono3py 4.13 and FourPhonon 1.3, with our own scripts for the force constants", "known_error": "In our test of r²SCAN near 300 K on 7 crystals with such strongly damped phonons, it was typically a factor of 1.4 from the measured value, and mostly too low."}, "notes": ["Sr and Ca are ordered here on sites with like surroundings, over which a real sample may mix them at random. The conductivity is the ordered model's. Scattering by disorder is left out, so the disordered alloy's may be several times lower, above all where it mixes unlike masses.", "The conductivity is a mean over directions, for the perfect lattice as it is at 0 K, whether or not that survives to this temperature.", "The force constants were fitted to the forces in 142 randomly displaced supercells, with Born charges found by perturbation theory with r²SCAN.", "The strongest bonds set the cubic forces' share, which says little of a loosely held atom.", "The carriers' medians are weighted by the heat that each mode carries, and that of the free path needn't be the product of the other two. These medians follow whichever modes still carry the heat, so more scattering can raise them.", "Branches are counted from the lowest at each wavevector.", "The phonons' mesh has 1,089 wavevectors, and a listed mode's share of the heat is that of all its equivalent wavevectors together. The modes nearest Γ also stand for the longer waves that the mesh misses, so their shares, and those of the lowest frequencies, depend on the mesh.", "Tunnelling between branches is in the conductivity, and is left out of the shares of the heat and of the medians.", "An element's sites are numbered in the order in which the structure lists them.", "Wavevectors q are in the reciprocal axes of the conventional cell.", "The values leave out spin–orbit coupling.", "The remaining notes are on the crystal's structure and ground state.", "In a wide-gap oxide of Ti, V, Nb, Ta, Mo or W, the gap in r²SCAN is typically 0 to 15% below the measured edge of absorption, by our tests.", "With spin–orbit coupling a gap in r²SCAN is usually too narrow, so it needn't be nearer the real one than the gap without."], "caution": "Some of these results are doubtful; see the notes after them.", "structure": {"cell": {"a": 5.742, "c": 14.937}, "sites": [["Sr", "3a", 0, 0, 0], ["Ca", "3a", 0, 0, 0.2203], ["Ca", "3a", 0, 0, 0.7256], ["W", "3a", 0, 0, 0.5159], ["O", "9b", 0.0668, 0.3649, 0.1183], ["O", "9b", 0.0734, 0.6706, 0.2679]], "relaxed_in": "r²SCAN", "starting_structure": "a calculated one from the Alexandria database"}, "values": {"conductivity_W_per_m_K": 2.0, "conductivity_by_axis_W_per_m_K": {"a": 2.1, "b": 2.1, "c": 1.9}, "isotopically_pure_conductivity_W_per_m_K": 2.0, "conductivity_in_100_nm_grains_W_per_m_K": 1.7, "conductivity_by_axis_within_one_100_nm_grain_W_per_m_K": {"a": 1.8, "b": 1.8, "c": 1.6}, "frequency_below_which_heat_is_carried_in_100_nm_grains_cm-1": {"50%": 59, "90%": 158}, "percent_of_heat_by_the_lowest_three_branches_in_100_nm_grains": 79, "lattice_thermal_diffusivity_mm2_per_s": 0.75, "isochoric_heat_capacity_MJ_per_m3_K": 2.73, "heat_carriers": {"median_free_path_nm": 17, "median_speed_km_per_s": 2.9, "median_lifetime_ps": 4.5, "percent_of_heat_capacity_that_carries_half_the_heat": 0.47}, "frequency_below_which_heat_is_carried_cm-1": {"50%": 53, "90%": 133}, "percent_of_heat_by_frequency_cm-1": {"0 to 25": 9, "25 to 50": 34, "50 to 75": 29, "75 to 100": 11, "100 to 125": 5, "125 to 150": 3, "150 to 175": 1, "175 to 200": 1, "200 to 225": 1, "over 225": 4}, "percent_of_heat_by_branch": {"1": 23, "2": 31, "3": 29, "4": 3, "5": 3, "6": 2, "7 to 30": 8}, "modes_that_carry_the_most_heat": [{"branch": 3, "at": "q = (1/11, 0, 0)", "equivalent_wavevectors": 6, "frequency_cm-1": 38, "speed_km_per_s": 6.0, "lifetime_ps": 13, "percent_of_heat": 7.7}, {"branch": 2, "at": "q = (1/11, 0, 0)", "equivalent_wavevectors": 6, "frequency_cm-1": 21, "speed_km_per_s": 3.5, "lifetime_ps": 23, "percent_of_heat": 4.6}, {"branch": 3, "at": "q = (1/11, 0, 1/3)", "equivalent_wavevectors": 6, "frequency_cm-1": 54, "speed_km_per_s": 5.4, "lifetime_ps": 6.6, "percent_of_heat": 3.4}, {"branch": 2, "at": "q = (0, 1/11, 1/3)", "equivalent_wavevectors": 6, "frequency_cm-1": 31, "speed_km_per_s": 3.3, "lifetime_ps": 17, "percent_of_heat": 3.2}, {"branch": 3, "at": "q = (0, 1/11, 1/3)", "equivalent_wavevectors": 6, "frequency_cm-1": 53, "speed_km_per_s": 5.3, "lifetime_ps": 6.0, "percent_of_heat": 3.0}, {"branch": 3, "at": "q = (0, 0, 1/3)", "equivalent_wavevectors": 2, "frequency_cm-1": 39, "speed_km_per_s": 5.0, "lifetime_ps": 15, "percent_of_heat": 2.9}, {"branch": 1, "at": "q = (0, 1/11, 1/3)", "equivalent_wavevectors": 6, "frequency_cm-1": 28, "speed_km_per_s": 3.0, "lifetime_ps": 17, "percent_of_heat": 2.7}, {"branch": 1, "at": "q = (1/11, 0, 0)", "equivalent_wavevectors": 6, "frequency_cm-1": 15, "speed_km_per_s": 2.5, "lifetime_ps": 26, "percent_of_heat": 2.7}], "heat_capacity_weighted_anharmonic_linewidth_percent_of_frequency": 6.5, "cubic_forces_at_classical_thermal_displacements_percent_of_harmonic": 23, "four_phonon_percent_of_heat_carrying_phonons_scattering": 9, "tunnelling_percent_of_conductivity": 26}, "ground_state": {"method": "r²SCAN", "program": "dft", "energy_above_hull_meV_per_atom": 81, "magnetic_order": "none"}, "notes_on_the_results": {"notes": ["The conductivity would be 7% higher without four-phonon scattering, and unchanged in the relaxation-time approximation.", "Our own correction for the longest sound waves, which phono3py's mesh samples poorly, gives 11% of the conductivity.", "The grains' walls are taken to scatter every phonon. The conductivity in grains includes 0.52 W/(m K) of tunnelling, which was calculated again with the walls' scattering added to the modes' widths. The values by axis within one grain include tunnelling.", "Tunnelling isn't calculated again for the mean values without four-phonon scattering and with one isotope of each element, but is held at 0.52 W/(m K).", "By the fitted force constants, the lowest optical mode at Γ is 125 cm⁻¹, moving the atoms mostly along c, with 53% of its kinetic energy on Sr, 18% on W, 15% on Ca (13% on Ca1) and 14% on O (11% on O2); and the lowest mode of the waves that double the cell, at q = (1/2, 0, 1/2), is 38 cm⁻¹, with 35% of its kinetic energy on O (23% on O2 and 12% on O1), 27% on Sr, 24% on W and 14% on Ca. Under 40 cm⁻¹ the fit can be off by tens of cm⁻¹, and can hide a weak instability. A mode can be low because its atoms are heavy, so these shares needn't show which atom is held most loosely.", "At 600 K its phonons are strongly damped. Heat then also shifts their frequencies, which is left out, and can change the value by a third or more.", "A separate calculation of its harmonic spectrum, by frozen waves, found no imaginary mode at its own wavevectors."]}, "run_times": {"this_property": ["Drawing of randomly displaced supercells: 2 s on 4 vCPUs (AMD EPYC).", "r²SCAN single point, 132 runs: from 8 s (30 atoms, 6 k-points) to 29 s (40 atoms, 12 k-points) on 4 vCPUs (AMD EPYC), summing to 37 min.", "r²SCAN single point, 14 runs (50 atoms): from 7 s (2×2×2 k-mesh) to 13 s (9 k-points) on 16 vCPUs (AMD EPYC), summing to 2.2 min.", "r²SCAN DFPT permittivity and Born charges with their ground state (10 atoms, 4×4×4 k-mesh, further k-points of its own for the field's response): 11 s on 16 vCPUs (AMD EPYC).", "phono3py and FourPhonon, phonon Boltzmann transport with three-phonon scattering and randomly sampled four-phonon processes, after a fit of force constants to given forces (10 atoms, 1,089 three-phonon q-points): 4.2 min on 16 vCPUs (AMD EPYC).", "Together these used 4.2 vCPU-hours."]}}